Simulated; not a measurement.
{"formula": "Pd8In2Se", "space_group": "P4/mmm", "property": "plasma frequency and Fermi velocity", "method": {"name": "r²SCAN", "program": "The DFT code and BoltzTraP2 26.3.1", "known_error": "In our tests on 28 metals, its plasma frequencies missed the measured ones by 13% in the median and were mostly too high, most of all in the magnets Fe and FeSn, at 1.7 and 2.6 times the measured."}, "notes": ["BoltzTraP2 interpolated the bands from 288 irreducible k-points. The sums over the Fermi surface are at 300 K, without spin–orbit coupling. The plasma frequency is Drude's, unscreened. All electrons are taken to have one mean free path λ, which isn't calculated. Correlations that make electrons heavier are left out."], "structure": {"cell": {"a": 4.031, "c": 11.032}, "sites": [["Pd", "2e", 0, 0.5, 0.5], ["Pd", "2g", 0, 0, 0.3204], ["Pd", "4i", 0, 0.5, 0.1414], ["In", "2h", 0.5, 0.5, 0.3232], ["Se", "1a", 0, 0, 0]], "relaxed_in": "r²SCAN", "starting_structure": "a calculated one from the Materials Project"}, "values": {"plasma_frequency_eV": 2.96, "rms_fermi_velocity_1e5_m_per_s": 4.36, "resistivity_times_mean_free_path_1e-16_ohm_m2": 28.2, "lowest_plasma_frequency_eV": 2.86, "highest_plasma_frequency_eV": 3.01, "resistivity_times_mean_free_path_along_best_axis_1e-16_ohm_m2": 24.7, "resistivity_times_mean_free_path_along_worst_axis_1e-16_ohm_m2": 39.7}, "ground_state": {"method": "r²SCAN", "program": "dft", "energy_above_hull_meV_per_atom": 0, "magnetic_order": "none"}, "notes_on_the_results": {"notes": ["The plasma frequency is 3.01 eV in the ab plane and 2.86 along c, with a root mean square of 2.96.", "The resistivity times λ is 24.7 × 10⁻¹⁶ Ω m² in the ab plane and 39.7 along c, with a harmonic mean of 28.2."]}, "run_times": {"this_property": ["r²SCAN single point with band energies (11 atoms, 256 k-points, bands at 50 k-points): 17 s on 4 vCPUs (AMD EPYC).", "r²SCAN single point with band energies, 4 runs (11 atoms, 256 k-points): from 9 s (bands at 126 k-points) to 18 s (bands at 320 k-points) on 16 vCPUs (AMD EPYC), summing to 55 s.", "BoltzTraP2, band interpolation and Boltzmann transport, 3 runs (11 atoms, 7 bands): from 4 s (50 irreducible k-points) to 5 s (288 irreducible k-points) on 4 vCPUs (AMD EPYC), summing to 14 s.", "Together these used 17 vCPU-minutes."]}}